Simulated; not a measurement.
{"formula": "C12H11N3O3", "space_group": "P-1", "property": "spin–orbit splittings at the band edges", "method": {"name": "r²SCAN with spin–orbit coupling", "program": "dft", "known_error": "In our tests on 11 semiconductors with no atom heavier than tellurium, r²SCAN's split-off energies were typically 5% under the measured ones (in Carrier and Wei, arXiv:cond-mat/0403409), while its gaps are usually too narrow, and its spin splittings have had only one test against measurement (Sakano et al., arXiv:1205.3005)."}, "notes": ["The bands, and so the gap, were made self-consistent with spin–orbit coupling, with no atom moved.", "The crystal has an inversion, which with time reversal keeps every level twofold, so no band's spins are split.", "Coordinates of k are in the reciprocal axes of the conventional cell.", "The remaining notes are on the crystal's structure and ground state.", "In a crystal of molecules, the gap in r²SCAN+rVV10 was typically 35 to 45% narrower than by G₀W₀ in our tests."], "structure": {"cell": {"a": 8.097, "b": 8.431, "c": 8.766, "alpha": 96.59, "beta": 96.66, "gamma": 108.92}, "sites": [["C", "2i", 0.0113, 0.0312, 0.2817], ["C", "2i", 0.0155, 0.1917, 0.9321], ["C", "2i", 0.055, 0.6747, 0.4297], ["C", "2i", 0.0698, 0.456, 0.6965], ["C", "2i", 0.0943, 0.1018, 0.8379], ["C", "2i", 0.1663, 0.8488, 0.0937], ["C", "2i", 0.1943, 0.0712, 0.3063], ["C", "2i", 0.2456, 0.6998, 0.4585], ["C", "2i", 0.27, 0.9796, 0.213], ["C", "2i", 0.2804, 0.1446, 0.8613], ["C", "2i", 0.3231, 0.591, 0.3646], ["C", "2i", 0.3604, 0.5728, 0.8304], ["H", "2i", 0.0968, 0.2929, 0.0247], ["H", "2i", 0.2073, 0.9057, 0.6487], ["H", "2i", 0.227, 0.7788, 0.0213], ["H", "2i", 0.2752, 0.1713, 0.3997], ["H", "2i", 0.2999, 0.6019, 0.2417], ["H", "2i", 0.2592, 0.4576, 0.3738], ["H", "2i", 0.3184, 0.5474, 0.9415], ["H", "2i", 0.3729, 0.7028, 0.8173], ["H", "2i", 0.4119, 0.0097, 0.2344], ["H", "2i", 0.4647, 0.6325, 0.4071], ["H", "2i", 0.4852, 0.5522, 0.8238], ["O", "2i", 0.0294, 0.5549, 0.784], ["O", "2i", 0.236, 0.4546, 0.7047], ["O", "2i", 0.3426, 0.8132, 0.5646], ["N", "2i", 0.02, 0.2367, 0.4863], ["N", "2i", 0.0727, 0.8828, 0.6276], ["N", "2i", 0.4325, 0.1783, 0.8787]], "relaxed_in": "r²SCAN+rVV10", "starting_structure": "a measured one from the Crystallography Open Database"}, "values": {"r²SCAN_gap_without_the_coupling_eV": 2.18, "r²SCAN_gap_with_the_coupling_eV": 2.18, "valence_top_at": "zone-boundary point k = (0.5, −0.5, 0)", "conduction_bottom_at": "zone-boundary point k = (0, 0.5, 0)", "valence_spin_splitting_meV": 0, "valence_spin_splitting_coefficient_α_eV_Å": 0, "conduction_spin_splitting_meV": 0, "conduction_spin_splitting_coefficient_α_eV_Å": 0}, "ground_state": {"method": "r²SCAN+rVV10", "program": "dft", "energy_above_hull_meV_per_atom": 288, "magnetic_order": "none"}, "notes_on_the_results": {"notes": ["Without the coupling, neither edge is a threefold level that lies clear of the other bands, so no split-off energy is given.", "The remaining notes are on the crystal's structure and ground state.", "Its volume ends 9% smaller and its cell's c ends 6% shorter than in the measured structure from which it began. The calculation leaves out thermal and zero-point expansion."]}, "run_times": {"this_property": ["r²SCAN single point, 2 runs (58 atoms): 9 s (80 k-points) and 13 s (18 k-points) on 16 vCPUs.", "r²SCAN single point with band energies, 3 runs (58 atoms, 18 k-points): from 13 s (bands at 107 k-points) to 44 s (bands at 59 k-points) on 16 vCPUs, summing to 76 s.", "r²SCAN+SOC single point with band energies (58 atoms, 18 k-points, with a search for the band edges over many further k-points): 13 s on 16 vCPUs (AMD EPYC).", "Together these used 30 vCPU-minutes."]}}